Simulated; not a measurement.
{"formula": "Y3RhPt2Al2Sn", "space_group": "Amm2", "property": "orbital make-up of the electronic states", "method": {"name": "r²SCAN, with Löwdin's projections of the states", "program": "our DFT code", "known_error": "In our tests on 61 crystals, our DFT code and VASP agreed within 0.05 eV on a centre and 1 point on a share nine times in ten, but another choice of orbitals often changes a share by 10 to 60% of itself, and typically moves a centre by 0.1 eV, or by 0.3 for an early metal's d and 0.7 for a metal's p."}, "notes": ["Our DFT code projects the states on free atoms' orbitals, made orthogonal by Löwdin's method, and our own script averages over energy, so counts and shares are approximate.", "A shell's centre is the mean energy of the middle 80% of its filled states, over all its element's atoms, and its marks are the means around their 10% and 90% points. Its count includes its share of the bonds, so a formally empty shell has one too.", "Energies are from the Fermi level, and states are counted down to −12 eV, or −17 for Y 4d, Al 3p, Sn 5s and Sn 5p. A shell may have gaps between its marks, so its centre is a mean and needn't be a level. Weight in a distant band can pull a mark far out, and the centre too.", "Densities of states are of both spins, and are converged to about 5%, except beside narrow peaks and in dips. Those at the Fermi level are averaged over about 0.1 eV, so beside a steep edge they take in its tail.", "The rest of the states lies in shells that aren't named, such as most elements' outer s, or in no orbital, as between the atoms. Most metals' empty p shells aren't projected on, so their neighbours' counts and shares take in part of that weight.", "The d shell of Y is wide enough to take in part of the neighbours' states, so its weight in the filled states and at the Fermi level can be too high.", "These states are calculated without spin–orbit coupling, which would split Pt 5d and Sn 5p."], "structure": {"cell": {"a": 3.885, "b": 12.606, "c": 7.424}, "sites": [["Y", "2a", 0, 0, 0], ["Y", "4d", 0, 0.208, 0.3852], ["Rh", "2a", 0, 0, 0.614], ["Pt", "4e", 0.5, 0.1714, 0.0862], ["Al", "4e", 0.5, 0.121, 0.7155], ["Sn", "2b", 0.5, 0, 0.3492]], "relaxed_in": "r²SCAN", "starting_structure": "a calculated one from the Open Quantum Materials Database"}, "values": {"filled_shells": {"Y 4d": {"electrons_per_atom": 2.1, "centre_eV": -2.68, "lower_mark_eV": -5.6, "upper_mark_eV": -0.3}, "Rh 4d": {"electrons_per_atom": 8.5, "centre_eV": -2.66, "lower_mark_eV": -4.3, "upper_mark_eV": -1.3}, "Pt 5d": {"electrons_per_atom": 9.0, "centre_eV": -3.61, "lower_mark_eV": -4.5, "upper_mark_eV": -2.5}, "Al 3p": {"electrons_per_atom": 2.2, "centre_eV": -2.8, "lower_mark_eV": -5.9, "upper_mark_eV": -0.4}, "Sn 5s": {"electrons_per_atom": 1.3, "centre_eV": -7.87, "lower_mark_eV": -9.3, "upper_mark_eV": -2.6}, "Sn 5p": {"electrons_per_atom": 2.9, "centre_eV": -2.97, "lower_mark_eV": -5.7, "upper_mark_eV": -0.4}}, "states_at_the_fermi_level_per_eV_per_atom": 0.76, "mean_states_per_eV_per_atom_in_ranges_from_the_fermi_level": {"−1.5 to 0 eV": 0.52, "−0.3 to 0 eV": 0.67, "0 to 0.3 eV": 0.6, "0 to 1.5 eV": 0.4}, "shares_at_the_fermi_level_percent": {"Y 4d": 41, "Al 3p": 23, "Sn 5p": 10, "Rh 4d": 8, "Pt 5d": 6, "the rest": 12}, "states_at_the_fermi_level_per_eV_per_atom_of_its_element": {"Y 4d": 0.93, "Rh 4d": 0.53, "Pt 5d": 0.21, "Al 3p": 0.78, "Sn 5s": 0.03, "Sn 5p": 0.66}}, "ground_state": {"method": "r²SCAN", "program": "our DFT code", "energy_above_hull_meV_per_atom": 51, "magnetic_order": "none"}, "notes_on_the_results": {"notes": ["Within 1.5 eV of the Fermi level the density of states, per eV and atom and averaged over about 0.1 eV, is highest (0.76) at the Fermi level. It stays above half of that from −1.33 to +0.62 eV. Within 1.5 eV of the Fermi level it is lowest (0.24) at +1.00 eV."]}, "run_times": {"this_property": ["Our DFT code, r²SCAN single point with density of states (9 atoms, 324 k-points, 2,057-point k-mesh for the density of states): 42 s on 16 vCPUs (AMD EPYC)."]}}